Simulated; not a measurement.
{"formula": "Ba2AlNbS6", "space_group": "R-3m", "property": "phonon spectrum", "method": {"name": "harmonic phonons by finite displacements in r²SCAN", "program": "Our DFT code for the forces and phonopy 4.13 for the interpolation, with our own scripts for the force constants and sums", "known_error": "In our tests of r²SCAN, 11 of 136 crystals with a measured structure had an imaginary mode, and in 7 crystals whose lowest mode was at 20i to 73i cm⁻¹, VASP's lay within 9 cm⁻¹ of it."}, "notes": ["The force constants are from frozen waves at 4 distinct wavevectors, on a superlattice that is at least 13 Å across.", "The LO–TO splitting is from Born charges and ε∞ found by perturbation theory in our DFT code with r²SCAN.", "The zone's boundary is listed only where a wave doubles the cell.", "The dispersion's lines are in the reciprocal axes of the conventional cell, and run from Γ up to the wave that doubles the primitive cell. A point with * is interpolated, which is least sure for the lowest branches, and can make a real mode imaginary. At ζ = 0 the longitudinal modes have their shift for that direction.", "A negative frequency is an imaginary one.", "Wavevectors q are in the reciprocal axes of the conventional cell."], "caution": "Some of these results are doubtful; see the notes after them.", "values": {"has_imaginary_modes": true, "most_imaginary_frequency_cm-1": -62, "most_imaginary_at": "Γ", "highest_frequency_cm-1": 439, "optical_frequencies_at_gamma_cm-1": [-62, -49, -49, 33, 33, 43, 43, 48, 48, 48, 56, 58, 58, 62, 62, 65, 74, 74, 76, 76, 85, 86, 96, 96, 106, 151, 155, 155, 155, 155, 177, 177, 210, 210, 212, 215, 215, 220, 254, 254, 255, 255, 263, 263, 274, 280, 280, 303, 310, 335, 335, 342, 342, 373, 410, 425, 438], "frequencies_at_zone_boundary_cm-1": {"q = (0, 0, 3/2)": [-54, -54, -52, -13, -13, 36, 36, 38, 38, 40, 47, 47, 48, 48, 58, 62, 65, 65, 67, 67, 73, 73, 91, 95, 95, 98, 104, 104, 118, 118, 178, 178, 193, 193, 200, 200, 214, 214, 214, 216, 249, 249, 253, 260, 260, 260, 260, 272, 281, 281, 310, 338, 338, 339, 339, 360, 370, 413, 436, 439], "q = (0, 1/2, 1)": [-37, -34, -13, 40, 44, 44, 48, 52, 53, 55, 56, 61, 68, 68, 76, 80, 82, 84, 87, 89, 98, 100, 107, 109, 129, 130, 146, 147, 148, 159, 160, 170, 181, 182, 186, 196, 202, 207, 220, 221, 236, 254, 259, 261, 264, 270, 277, 283, 288, 291, 307, 327, 333, 336, 343, 376, 386, 395, 415, 422], "q = (1/2, 0, 1/2)": [-36, -11, 30, 30, 36, 46, 49, 50, 52, 55, 56, 63, 64, 72, 73, 75, 81, 84, 94, 96, 98, 109, 115, 116, 117, 130, 131, 140, 142, 143, 165, 168, 183, 185, 187, 202, 207, 209, 212, 221, 230, 257, 259, 264, 265, 267, 268, 276, 282, 301, 314, 332, 336, 339, 340, 371, 384, 394, 420, 426]}, "dispersion_cm-1": {"(ζ, 0, 0)": {"ζ = 0": [-62, -49, -49, 0, 0, 0, 33, 39, 43, 48, 48, 49, 56, 58, 58, 62, 62, 65, 66, 74, 74, 76, 85, 86, 96, 96, 106, 142, 151, 155, 155, 155, 174, 177, 177, 210, 210, 212, 215, 220, 223, 254, 255, 255, 257, 263, 264, 274, 280, 280, 303, 310, 335, 342, 342, 373, 403, 410, 425, 438], "ζ = 3/4*": [-46, 9, 17, 30, 34, 40, 46, 47, 48, 49, 50, 58, 60, 64, 65, 69, 73, 75, 80, 86, 90, 93, 98, 102, 106, 117, 121, 126, 128, 134, 170, 173, 184, 186, 197, 204, 204, 212, 215, 221, 229, 254, 258, 258, 261, 269, 270, 278, 281, 293, 304, 314, 332, 337, 340, 375, 395, 403, 417, 432], "ζ = 3/2": [-37, -34, -13, 40, 44, 44, 48, 52, 53, 55, 56, 61, 68, 68, 76, 80, 82, 84, 87, 89, 98, 100, 107, 109, 129, 130, 146, 147, 148, 159, 160, 170, 181, 182, 186, 196, 202, 207, 220, 221, 236, 254, 259, 261, 264, 270, 277, 283, 288, 291, 307, 327, 333, 336, 343, 376, 386, 395, 415, 422]}, "(ζ, ζ, 0)": {"ζ = 0": [-62, -49, -49, 0, 0, 0, 33, 39, 43, 48, 48, 49, 56, 58, 58, 62, 62, 65, 66, 74, 74, 76, 85, 86, 96, 96, 106, 142, 151, 155, 155, 155, 174, 177, 177, 210, 210, 212, 215, 220, 223, 254, 255, 255, 257, 263, 264, 274, 280, 280, 303, 310, 335, 342, 342, 373, 403, 410, 425, 438], "ζ = 1/3*": [-22, 18, 42, 47, 47, 51, 51, 52, 53, 56, 60, 64, 74, 75, 75, 76, 84, 95, 99, 101, 108, 109, 115, 117, 124, 130, 135, 137, 143, 146, 156, 168, 175, 191, 192, 198, 200, 213, 214, 220, 231, 256, 263, 264, 266, 268, 276, 284, 296, 298, 302, 310, 325, 338, 366, 367, 390, 402, 406, 419], "ζ = 1/2": [-37, -34, -13, 40, 44, 44, 48, 52, 53, 55, 56, 61, 68, 68, 76, 80, 82, 84, 87, 89, 98, 100, 107, 109, 129, 130, 146, 147, 148, 159, 160, 170, 181, 182, 186, 196, 202, 207, 220, 221, 236, 254, 259, 261, 264, 270, 277, 283, 288, 291, 307, 327, 333, 336, 343, 376, 386, 395, 415, 422]}, "(0, 0, ζ)": {"ζ = 0": [-62, -49, -49, 0, 0, 0, 33, 33, 43, 43, 48, 48, 49, 56, 58, 59, 62, 62, 65, 74, 74, 76, 76, 86, 96, 96, 106, 151, 155, 155, 155, 155, 177, 177, 204, 210, 210, 215, 215, 220, 244, 254, 254, 255, 255, 263, 263, 275, 280, 280, 310, 335, 335, 342, 342, 357, 373, 413, 436, 438], "ζ = 3/4*": [-58, -53, -53, 14, 14, 35, 35, 36, 39, 39, 48, 50, 50, 50, 56, 63, 63, 63, 70, 72, 72, 75, 75, 89, 95, 95, 105, 129, 129, 135, 174, 174, 183, 183, 206, 206, 209, 215, 215, 219, 249, 251, 251, 257, 257, 262, 262, 274, 280, 280, 310, 336, 336, 341, 341, 359, 372, 413, 436, 439], "ζ = 3/2": [-54, -54, -52, -13, -13, 36, 36, 38, 38, 40, 47, 47, 48, 48, 58, 62, 65, 65, 67, 67, 73, 73, 91, 95, 95, 98, 104, 104, 118, 118, 178, 178, 193, 193, 200, 200, 214, 214, 214, 216, 249, 249, 253, 260, 260, 260, 260, 272, 281, 281, 310, 338, 338, 339, 339, 360, 370, 413, 436, 439]}}, "density_of_states": {"bin_width_cm-1": 25, "percent_of_modes": [2, 9, 13, 10, 7, 5, 4, 6, 8, 2, 10, 5, 3, 5, 2, 3, 3, 1], "percent_imaginary": 2.8}, "mean_frequency_cm-1": null, "zero_point_energy_meV_per_atom": null, "vibrational_entropy_J_per_K_mol_atoms": null, "isochoric_heat_capacity_J_per_K_mol_atoms": null}, "structure": {"cell": {"a": 6.845, "c": 34.126}, "sites": [["Ba", "6c", 0, 0, 0.1239], ["Ba", "6c", 0, 0, 0.2922], ["Al", "3a", 0, 0, 0], ["Al", "3b", 0, 0, 0.5], ["Nb", "6c", 0, 0, 0.414], ["S", "18h", 0.1638, 0.8362, 0.0405], ["S", "18h", 0.1635, 0.8365, 0.4583]], "relaxed_in": "r²SCAN", "starting_structure": "a calculated one from the Alexandria database"}, "ground_state": {"method": "r²SCAN", "program": "our DFT code", "energy_above_hull_meV_per_atom": 87, "magnetic_order": "none"}, "notes_on_the_results": {"notes": ["There are imaginary modes at 4 of the 4 wavevectors that were calculated. The lowest calculated mode is 62i cm⁻¹ at Γ. It has 100% of its kinetic energy on S, and moves the atoms mostly perpendicular to c. S moves furthest. So the crystal would distort at 0 K, unless zero-point motion prevents it. Heat can make such a structure stable, which harmonic phonons can't show.", "The optical frequencies at Γ are without the shift of the longitudinal modes, which takes none above the highest.", "The sums over the modes don't count as values, since they need every mode to be real. With every imaginary mode, which is 2.8% of all, taken as a real one of the same size, the sums over the zone give a mean frequency of 176 cm⁻¹, a zero-point energy of 32.7 meV per atom, and at 298 K an entropy of 37.0 and a heat capacity of 23.0 J/(K·mol of atoms).", "The remaining notes are on the crystal's structure and ground state.", "In r²SCAN, a gap as narrow as this crystal's is often half the real one, or less."]}, "run_times": {"this_property": ["Our DFT code, r²SCAN single point, 67 runs: from 7 s (20 atoms, 200 k-points) to 4.0 min (40 atoms, 100 k-points) on 16 vCPUs, summing to 1.9 h.", "Our DFT code, r²SCAN DFPT permittivity and Born charges with their ground state (20 atoms, 108 k-points, further k-points of its own for the field's response): 94 s on 16 vCPUs (Intel Xeon).", "phonopy, phonon spectrum and thermal properties from given force constants (20 atoms): 4 s on 4 vCPUs (AMD EPYC).", "phonopy, phonon density of states from given force constants (20 atoms): 2 s on 4 vCPUs (AMD EPYC).", "phonopy, phonon dispersion from given force constants (20 atoms): 1 s on 4 vCPUs (AMD EPYC).", "Together these used 31 vCPU-hours."]}}